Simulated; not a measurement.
{"formula": "HfV4Ru5", "space_group": "P4/mmm", "property": "relaxed structure and formation energy", "method": {"name": "r²SCAN", "program": "dft", "known_error": "On magnetic metals in our tests, it missed measured formation enthalpies by 0.08 eV per atom and volumes by 2% on average. Its competing phases and elements may have used any of our builds. Put on one zero, their energies agreed within 0.13 meV per atom in nine of ten, but about one magnetic run in fifty ended in another state."}, "notes": ["A learned potential took the relaxation's first steps, and DFT finished it. No distortion of lower symmetry was looked for, except any that an order of spins or orbitals brings, so the crystal may be unstable against one.", "The values with spin–orbit coupling rest on a further run, with no atom moved and the spins started along c. All the others leave it out.", "The hull is built from a list of measured and predicted phases of these elements, in the same method. Most of those were relaxed by a learned potential and then loosely by DFT, which in a few left the potential's cell as it was.", "In our tests the cohesive energies of 22 transition metals missed by 0.4 eV per atom on average, and a compound carries its elements' errors in proportion.", "The states at the Fermi level are averaged over about 0.1 eV.", "A label such as V1 counts that element's sites, in the structure's order.", "The formation energy is relative to hcp Hf, bcc V and hcp Ru.", "Our list of phases has no other structure of this formula, so none was compared.", "r²SCAN can give a metal moments that are too large, or that the real one lacks, and can choose the wrong order."], "caution": "Some of these results are doubtful; see the notes after them.", "structure": {"cell": {"a": 2.979, "c": 15.917}, "sites": [["Hf", "1a", 0, 0, 0], ["V", "2g", 0, 0, 0.2117], ["V", "2g", 0, 0, 0.4044], ["Ru", "1d", 0.5, 0.5, 0.5], ["Ru", "2h", 0.5, 0.5, 0.127], ["Ru", "2h", 0.5, 0.5, 0.3124]], "relaxed_in": "r²SCAN", "before_relaxation": {"source": "a calculated one from the Alexandria database", "space_group": "P4/mmm", "cell": {"a": 2.992, "c": 16.074}, "sites": [["Hf", "1a", 0, 0, 0], ["V", "2g", 0, 0, 0.2109], ["V", "2g", 0, 0, 0.404], ["Ru", "1d", 0.5, 0.5, 0.5], ["Ru", "2h", 0.5, 0.5, 0.1252], ["Ru", "2h", 0.5, 0.5, 0.3123]]}}, "values": {"formation_energy_eV_per_atom": -0.367, "energy_above_hull_meV_per_atom": 68, "cohesive_energy_eV_per_atom": 6.02, "band_gap_eV": 0.0, "states_at_fermi_level_per_eV_per_atom": 0.92, "unenhanced_sommerfeld_coefficient_mJ_per_K2_per_mol_of_atoms": 2.16, "density_g_per_cm3": 10.43, "volume_Å3_per_atom": 14.13, "magnetic_order": "antiferromagnetic", "kind_of_order_is_decided_in_this_method": false, "net_moment_μB_per_formula_unit": 0.0, "formation_energy_with_spin_orbit_eV_per_atom": -0.368, "band_gap_with_spin_orbit_eV": 0.0, "states_at_fermi_level_with_spin_orbit_per_eV_per_atom": 0.92, "dimensions_of_bonding": 3, "is_polar": false, "nearest_neighbours_Å": {"V–Ru": 2.5, "Hf–Ru": 2.92}, "neighbours": {"Hf": "8 Ru at 2.92 Å, 4 Hf at 2.98 Å and 2 V at 3.37 Å", "V1": "8 Ru (4 at 2.50 and 4 at 2.65 Å), 5 V (4 at 2.98 and 1 at 3.07 Å) and 1 Hf at 3.37 Å", "V2": "8 Ru (4 at 2.57 and 4 at 2.60 Å) and 6 V (4 at 2.98, 1 at 3.04 and 1 at 3.07 Å)", "Ru1": "8 V at 2.60 Å and 6 Ru (4 at 2.98 and 2 at 2.99 Å)", "Ru2": "4 V at 2.50 Å, 4 Hf at 2.92 Å and 5 Ru (1 at 2.95 and 4 at 2.98 Å)", "Ru3": "8 V (4 at 2.57 and 4 at 2.65 Å) and 6 Ru (1 at 2.95, 4 at 2.98 and 1 at 2.99 Å)"}, "lowest_mixture_of_other_formulas": [{"formula": "V5Ru3", "space_group": "Cmmm", "share_of_atoms": 0.4, "formation_energy_eV_per_atom": -0.367, "structure_is_from": "Alexandria"}, {"formula": "V3Ru5", "space_group": "Pbam", "share_of_atoms": 0.4, "formation_energy_eV_per_atom": -0.29, "structure_is_by_analogy": true}, {"formula": "HfRu", "space_group": "Pm-3m", "share_of_atoms": 0.2, "formation_energy_eV_per_atom": -0.864, "structure_is_from": "the Materials Project"}], "energy_above_that_mixture_meV_per_atom": 68}, "notes_on_the_results": {"notes": ["The magnetic order is undecided, since the lowest states are too close to rank with confidence."]}, "run_times": {"relaxation_and_ground_state": ["The learned potential PET-OMat, first guess at the structure, which DFT may not use (10 atoms): 9 s on 4 vCPUs (Intel Xeon).", "r²SCAN single point, 8 runs (10 atoms): from 14 s (64 k-points, spin-polarised) to 77 s (288 k-points, spin-polarised, light settings) on 4 vCPUs, summing to 5.5 min.", "r²SCAN single point, 14 runs (spin-polarised): from 10 s to 45 s (both of those: 20 atoms, 144 k-points, light settings) on 16 vCPUs (AMD EPYC), summing to 6.3 min.", "r²SCAN relaxation (10 atoms, 324 k-points, spin-polarised, 5 steps): 14 s on 16 vCPUs (AMD EPYC).", "r²SCAN single point, 8 runs (20 atoms, 144 k-points, spin-polarised, light settings): 33 to 44 s each on 16 vCPUs, summing to 5.1 min.", "r²SCAN single point with band energies (20 atoms, 338 k-points, bands at 126 k-points, spin-polarised): 71 s on 16 vCPUs (AMD EPYC).", "r²SCAN single point with density of states (20 atoms, 98 k-points, 784-point k-mesh for the density of states, spin-polarised): 37 s on 16 vCPUs (AMD EPYC).", "r²SCAN+SOC single point with density of states (20 atoms, 98 k-points, 784-point k-mesh for the density of states): 2.1 min on 16 vCPUs (AMD EPYC).", "Together these used 4.5 vCPU-hours."]}}